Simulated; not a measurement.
{"formula": "V6O13", "space_group": "C2/m", "property": "relaxed structure and ground state", "method": {"name": "r²SCAN+D4", "program": "dft", "in_general": "The crystal is relaxed with density functional theory in a plane-wave PAW code, using r²SCAN+D4, with spin. That is r²SCAN, a meta-GGA functional, with the D4 correction for dispersion forces. DFT starts from a learned potential's guess (PET-MAD or PET-OMat) where that lies near the starting structure, and from the starting structure too where the guess goes far. A few collinear magnetic orders are tried wherever a moment survives, and the relaxation keeps the starting symmetry unless such an order lowers it. All this is at 0 K, for perfectly ordered crystals, without zero-point energy, spin–orbit coupling or a Hubbard U. D4 adds an attraction between pairs of atoms, whose strength goes by their elements, their numbers of neighbours and their estimated charges, and a term for triples. For many elements the pairs' strength can change abruptly with the number of neighbours, which put steps of up to 40 meV per atom in the energies of their measured crystals as we scaled the cells. Such steps turned up with Be, Na, Mg, K, Ca, Cr, Mn, Fe, Co, Ni, Rb, Sr, Tc, Ru, Pd, In, Sn, Cs, Ba, Eu, Re, Os, Tl and Pb, though seldom with some of them. Smaller ones, of up to about 7 meV per atom, also turned up with some of the other elements, most often Mo and W.", "caveats": ["The ground state's runs didn't search the filling of the open d or f shell, so a state of lower energy, perhaps with a gap, may have been missed."]}, "caution": "Some of these results are doubtful; see the notes after them.", "structure": {"cell": {"a": 11.845, "b": 3.649, "c": 10.105, "beta": 100.75}, "sites": [["V", "4i", 0.0878, 0, 0.6379], ["V", "4i", 0.1471, 0, -0.0007], ["V", "4i", 0.2101, 0, 0.3628], ["O", "2a", 0, 0, 0], ["O", "4i", 0.0629, 0, 0.4077], ["O", "4i", 0.1136, 0, 0.8038], ["O", "4i", 0.1766, 0, 0.198], ["O", "4i", 0.2515, 0, 0.5937], ["O", "4i", 0.32, 0, 0.999], ["O", "4i", 0.3794, 0, 0.3858]], "relaxed_in": "r²SCAN+D4", "starting_structure": "a measured one from the Crystallography Open Database", "before_relaxation": {"space_group": "C2/m", "cell": {"a": 11.922, "b": 3.68, "c": 10.138, "beta": 100.87}, "sites": [["V", "4i", 0.0874, 0, 0.6369], ["V", "4i", 0.1482, 0, 0.0004], ["V", "4i", 0.2132, 0, 0.3651], ["O", "2a", 0, 0, 0], ["O", "4i", 0.0626, 0, 0.4086], ["O", "4i", 0.114, 0, 0.8031], ["O", "4i", 0.1782, 0, 0.2006], ["O", "4i", 0.251, 0, 0.5923], ["O", "4i", 0.3212, 0, 0.9948], ["O", "4i", 0.3819, 0, 0.3878]]}}, "values": {"volume_Å3_per_atom": 11.29, "density_g_per_cm3": 3.98, "formation_energy_eV_per_atom": -2.631, "band_gap_eV": 0.0, "magnetic_order": "ferromagnetic", "net_spin_moment_μB_per_formula_unit": 4.0, "largest_atomic_spin_moment_μB": 0.74}, "measured": ["Measured at an unlisted temperature: a = 11.922 Å, b = 3.680 Å, c = 10.138 Å and β = 100.87° (Dernier, Materials Research Bulletin 9, 955, 1974; COD 1542187). The relaxed volume is 1.8% smaller. In the measured cell, the relaxed fractional coordinates put every atom within 0.05 Å of its measured place."], "notes_on_the_results": {"notes": ["Relaxed V₆O₁₃: space group C2/m, 19 atoms in the primitive cell, 11.29 Å³ per atom, 3.98 g/cm³", "Neighbours: V1 and V2 have 6 O at 1.65 to 2.29 Å [VO₆ octahedron, uneven bonds, angles 74 to 105°]. V3 has 6 O (1 at 1.64, 4 at 1.88 to 1.97 and 1 at 2.29 Å) [VO₆ octahedron, uneven bonds, angles 77 to 104°]. O1 has 2 V at 1.74 Å (180° apart). O2 has 3 V (1 at 1.76, 1 at 1.88 and 1 at 2.29 Å, the nearest two 151° apart). O3 and O4 have 2 V (1 at 1.64 to 1.65 and 1 at 1.94 to 1.97 Å) (176 to 179° apart). O5 has 4 V (2 at 1.91, 1 at 2.07 and 1 at 2.29 Å). O6 and O7 have 3 V at 1.86 to 2.05 Å. The shortest V–V distance is 3.01 Å.", "Formation energy: −2.631 eV per atom, from bcc V (space group Im-3m) and O₂ molecules.", "Magnetism: undecided, since the lowest states are too close to rank with confidence. One has opposed spins and no net moment, and the results here are for another, which is ferromagnetic, with a net moment of 4.00 μB per formula unit (μ₀M = 0.217 T). The pairs that O bridges at over 140° are V–O–V at 3.49 to 3.65 Å (145 to 180°). The moments within atomic spheres, whose radii are about 0.4 of each atom's shortest bond and so grow with it, are V1 0.35, V2 0.74, V3 0.55, O1 −0.14, O2 −0.08, O3 −0.06, O4 −0.08, O6 −0.07 μB.", "This is the lowest state found from 37 collinear starts. On the structure relaxed from parallel spins, rougher runs with fewer k-points give the states these energies in meV per V, by the share of pairs that are opposed: parallel, 0; none of V1–V3 at 3.01 Å, all of V1–V1 at 3.15 Å, none of V1–V2 at 3.59 Å and none of V2–V3 at 3.61 Å, +0.6; all of V1–V3 at 3.01 Å, none of V1–V1 at 3.15 Å, none of V1–V2 at 3.59 Å and none of V2–V3 at 3.61 Å, +8.1. With the full k-points, and relaxed only where that promised a gain, the best other state lies 0.9 meV per V higher. The list leaves out further states, from +8.6 up.", "Band gap (r²SCAN+D4): none, as the valence and conduction bands overlap, by at least 0.65 eV. The density of states at the Fermi level, averaged over about 0.1 eV, is 0.23 per eV per atom. Its spin polarisation is 100%, in favour of the majority spin. It is a half-metal: the minority spin has a gap of 2.58 eV, with the Fermi level 2.13 eV above the gap's lower edge."]}, "run_times": {"this_calculation": ["r²SCAN+D4 single point, 2 runs (19 atoms): 10 s (96 k-points, light settings) and 18 s (48 k-points, spin-polarised) on 4 vCPUs (AMD EPYC).", "r²SCAN+D4 single point, 36 runs (spin-polarised): from 5 s (38 atoms, 48 k-points, light settings) to 99 s (38 atoms, 216 k-points) on 16 vCPUs, summing to 10 min.", "r²SCAN+D4 relaxation, 3 runs (19 atoms, spin-polarised): from 18 s (200 k-points, 5 steps) to 2.2 min (200 k-points, 6 steps) on 16 vCPUs, summing to 3.2 min.", "r²SCAN+D4 single point, 4 runs (spin-polarised, light settings): from 10 s (19 atoms, 96 k-points) to 43 s (38 atoms, 48 k-points) on 16 vCPUs (AMD EPYC), summing to 96 s.", "r²SCAN+D4 single point with band energies, 4 runs (19 atoms, 432 k-points, spin-polarised): from 18 s (bands at 51 k-points) to 75 s (bands at 315 k-points) on 16 vCPUs, summing to 2.8 min.", "Together these used 4.9 vCPU-hours."]}}